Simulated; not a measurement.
{"formula": "Sr2Pt2Sn", "space_group": "C2/c", "property": "band gap", "method": {"name": "HSE06, without phonons or spin–orbit coupling", "program": "dft", "known_error": "In our tests HSE06 closed several narrow gaps, of up to 0.3 eV, and an optical one of 0.75 eV. A zero can also be false where the real crystal has a lower symmetry."}, "values": {"band_gap_eV": 0.0, "band_gap_with_spin_orbit_eV": null}, "structure": {"cell": {"a": 10.184, "b": 5.981, "c": 8.441, "beta": 102.8}, "sites": [["Sr", "8f", 0.1491, 0.1386, 0.1481], ["Pt", "8f", 0.1344, 0.3652, 0.4985], ["Sn", "4e", 0, 0.6283, 0.25]], "relaxed_in": "r²SCAN", "starting_structure": "a calculated one, made by putting other elements into a structure from the Materials Project or the Crystallography Open Database and relaxing it with the learned potential PET-OMat"}, "ground_state": {"method": "r²SCAN", "program": "dft", "energy_above_hull_meV_per_atom": 0, "band_gap_eV": 0.0, "band_gap_with_spin_orbit_eV": 0.0, "magnetic_order": "none"}, "notes_on_the_results": {"notes": ["HSE06 with spin–orbit coupling wasn't run, since so plain a metal would have no gap with it either."]}, "run_times": {"this_property": ["HSE06 single point with band energies (10 atoms, 75 k-points, bands at 14 k-points): 25 s on 16 vCPUs (AMD EPYC)."]}}